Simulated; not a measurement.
{"formula": "Ba4PtTi2O10", "space_group": "Cmce", "property": "point defect", "of": {"defect": "N on O's site", "site": ["O", "16g", 0.2251, 0.1095, 0.9615]}, "method": {"name": "r²SCAN supercell at one k-point, searched from several starting structures in PBEsol, corrected for its size, and set against HSE06's band edges", "program": "VASP 6.6.1, with our DFT code for the band edges and the permittivity, and pydefect 0.10.1 for the correction", "known_error": "Twenty-four acceptors' levels were 0.26 eV from measured ones on average, and mostly too deep; formation energies were 0.5 eV off for Schottky and Frenkel pairs, nearly all in halides, and a like calculation of neutral oxygen vacancies was 0.8 eV off."}, "notes": ["N₂ and O₂ are taken as no richer than at 1000 K and 1 bar, and all else is at 0 K.", "Each charge's spin was chosen at a k-point that splits degenerate levels, and in PBEsol unless another came close there, so a higher one may be the true one. Only the nearest neighbours are listed, so longer bonds may be left out. In such a compound of Pt and Ti, HSE06's gap may be too wide as well as too narrow, and the levels' depths err with it. The edges' error also passes into the formation energies of charged states, and of those with a shallow or localised carrier.", "The remaining notes are on the crystal's structure and ground state.", "In our tests on compounds of Rh, Ir, Pd, Pt or Au with oxygen or a halogen, the gap in r²SCAN was typically 30 to 50% narrower than HSE06's, which may itself be too wide.", "With spin–orbit coupling a gap in r²SCAN is usually too narrow, so it needn't be nearer the real one than the gap without."], "caution": "Some of these results are doubtful; see the notes after them.", "values": {"host_band_gap_eV": 3.71, "stable_charges": [1, 0, -1], "transition_levels": [{"charges": "+1/0", "above_valence_band_eV": 1.06, "below_conduction_band_eV": 2.64}, {"charges": "0/-1", "above_valence_band_eV": 1.76, "below_conduction_band_eV": 1.95}], "formation_energy_with_fermi_level_at_valence_band_top_eV": {"+1": 2.7, "0": 3.77, "-1": 5.52}, "formation_energy_with_fermi_level_in_mid_gap_eV": 3.67, "growth_for_these_energies": {"favours_the_defect": "most", "chemical_potentials_from_elements_at_0_K_eV": {"N": -1.03, "O": -1.61}, "in_equilibrium_with": ["N₂ gas at 1000 K and 1 bar", "elemental Pt", "solid Ba₂TiO₄ from the Materials Project"]}, "unpaired_electrons": {"+1": 2, "0": 1, "-1": 0}, "capture_of_a_carrier": {"charge_before": 0, "captures": "electron", "zero_phonon_line_eV": 1.95, "relaxation_energy_eV": 0.91, "mean_phonon_energy_meV": 57, "huang_rhys_factor": 16.1, "classical_barrier_to_nonradiative_capture_eV": 0.29, "emission_peak_if_radiative_eV": 1.04, "emission_width_at_300_K_eV": 0.6}}, "structure": {"cell": {"a": 5.786, "b": 13.403, "c": 13.134}, "sites": [["Ba", "8f", 0, 0.0306, 0.3593], ["Ba", "8f", 0, 0.2346, 0.1049], ["Pt", "4a", 0, 0, 0], ["Ti", "8f", 0, 0.1368, 0.8444], ["O", "8e", 0.25, 0.3767, 0.25], ["O", "8f", 0, 0.0352, 0.151], ["O", "8f", 0, 0.2302, 0.351], ["O", "16g", 0.2251, 0.1095, 0.9615]], "relaxed_in": "r²SCAN", "starting_structure": "a calculated one from the Materials Project"}, "ground_state": {"method": "r²SCAN", "program": "our DFT code", "energy_above_hull_meV_per_atom": 0, "magnetic_order": "none"}, "notes_on_the_results": {"notes": ["Charges from +1 to −1 were calculated, in a supercell of 102 atoms whose images lie 11.0 Å apart. There, at one mean-value k-point, away from Γ, VASP relaxed 13 defect structures with PBEsol, and then, with r²SCAN, the best at each charge that the defect held. A relaxation stops, often at its first step in the second functional, once it is predicted to gain under 4 meV more in the first or 8 meV in the second, and that gain is counted. One that runs out of steps may have up to 50 meV left. The size correction (after Kumagai and Oba) uses a static permittivity of 17 to 35 by axis. Of three sites it is on the one that is lowest at a charge of −1, by 0.32 and 0.60 eV in PBEsol. Its other charges were started only there, and on another site its levels may differ. Of the four sites that O has, only three were calculated.", "Aligned by the mean electrostatic potential, HSE06's valence-band top lies 0.85 eV below r²SCAN's, and its conduction-band bottom 0.46 eV above r²SCAN's, whose gap is 2.40 eV with the supercell's settings. These values leave out spin–orbit coupling, which narrows the ground state's gap by 0.11 eV. Unless it is said below, a deep level stays put while those edges move, so its depth changes by that edge's shift.", "At a charge of −1, it has 1 Ti at 1.94 Å, 1 Pt at 2.04 Å and 3 Ba at 2.74 to 2.83 Å, where O had 1 Pt at 2.03 Å, 1 Ti at 2.05 Å and 3 Ba at 2.77 to 2.84 Å. At a charge of 0, with one unpaired electron and 66% of the atoms' spin on one N, it has 1 Pt at 1.96 Å, 1 Ti at 2.12 Å and 3 Ba at 2.85 to 2.90 Å, where O had 1 Pt at 2.03 Å, 1 Ti at 2.05 Å and 3 Ba at 2.77 to 2.84 Å. At a charge of +1, with two unpaired electrons and 82% of the atoms' spin on one N and one Pt, it has 1 Pt at 1.87 Å, 1 Ti at 2.30 Å and 3 Ba at 2.90 to 2.95 Å, where O had 1 Pt at 2.03 Å, 1 Ti at 2.05 Å and 3 Ba at 2.77 to 2.84 Å.", "At a charge of 0 the defect can capture an electron from the conduction-band bottom, which frees 1.95 eV. The atoms then move, by 2.6 amu^½ Å in mass-weighted distance, and give 0.91 eV to phonons, so the emission peaks at 1.04 eV. Of that relaxation, 0.30 eV is the correction for the cell's size, mostly for the ions' polarisation beyond it. The motion and its forces are only those within the cell. By the forces that set off that motion, the phonons' mean energy is 57 meV, and so the Huang–Rhys factor is 16. That makes the band 0.54 eV wide at half its height in the cold, and 0.60 eV at 300 K. The two states' parabolas cross 0.29 eV up, which is the classical barrier to capture without light. Any error in HSE06's gap passes into these energies. Stiff modes rule the phonons' mean energy, so the Huang–Rhys factor is a lower bound. The electron is taken from its band's edge, though by this method it first traps itself in this crystal, by 0.23 eV, which would lower the zero-phonon line by as much. In our tests in GaN, this method's emission peaks were 0.15 to 0.9 eV too low.", "The remaining notes are on the crystal's structure and ground state.", "The ground state's band edges weren't searched for again with spin–orbit coupling, so its gap with that may be too wide."]}, "run_times": {"this_property": ["Our DFT code, HSE06 single point with band energies (34 atoms, 24 k-points, bands at 1 k-point): 3.3 min on 32 vCPUs (AMD EPYC).", "Our DFT code, r²SCAN single point with band energies (34 atoms, 75 k-points, bands at 4 k-points): 15 s on 16 vCPUs (AMD EPYC).", "Our DFT code, r²SCAN DFPT Γ-point phonons, permittivity and Born charges with their ground state (34 atoms, 30 k-points, further k-points of its own for the field's response): 3.3 min on 16 vCPUs (AMD EPYC).", "pydefect, finite-size charge corrections, 14 runs: 2 to 4 s each on 4 vCPUs, summing to 40 s.", "Its runs, timed or not, include those on the perfect crystal, and any on an element, but not those behind its hull of competing phases."]}}